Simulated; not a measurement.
{"formula": "TiNbIn", "space_group": "C2/m", "property": "orbital make-up of the electronic states", "method": {"name": "r²SCAN, with Löwdin's projections of the states", "program": "our DFT code", "known_error": "In our tests on 61 crystals, our DFT code and VASP agreed within 0.05 eV on a centre and 1 point on a share nine times in ten, but another choice of orbitals often changes a share by 10 to 60% of itself, and typically moves a centre by 0.1 eV, or by 0.3 for an early metal's d and 0.7 for a metal's p."}, "notes": ["Our DFT code projects the states on free atoms' orbitals, made orthogonal by Löwdin's method, and our own script averages over energy, so counts and shares are approximate.", "A shell's centre is the mean energy of the middle 80% of its filled states, over all its element's atoms, and its marks are the means around their 10% and 90% points. Its count includes its share of the bonds, so a formally empty shell has one too.", "Energies are from the Fermi level, and states are counted down to −17 eV. A shell may have gaps between its marks, so its centre is a mean and needn't be a level. Weight in a distant band can pull a mark far out, and the centre too.", "Densities of states are of both spins, and are converged to about 5%, except beside narrow peaks and in dips. Those at the Fermi level are averaged over about 0.1 eV, so beside a steep edge they take in its tail.", "The rest of the states lies in shells that aren't named, such as most elements' outer s, or in no orbital, as between the atoms. Most metals' empty p shells aren't projected on, so their neighbours' counts and shares take in part of that weight.", "These states are calculated without spin–orbit coupling, which would split In 5p."], "caution": "The crystal's structure or ground state is in some doubt; see the notes after the results.", "structure": {"cell": {"a": 10.631, "b": 3.495, "c": 6.39, "beta": 107.44}, "sites": [["Ti", "4i", 0.0081, 0, 0.227], ["Nb", "4i", 0.3373, 0, 0.9264], ["In", "4i", 0.3381, 0, 0.409]], "relaxed_in": "r²SCAN", "starting_structure": "a calculated one from the Alexandria database"}, "values": {"filled_shells": {"Ti 3d": {"electrons_per_atom": 2.8, "centre_eV": -1.17, "lower_mark_eV": -3.0, "upper_mark_eV": -0.3}, "Nb 4d": {"electrons_per_atom": 4.4, "centre_eV": -1.48, "lower_mark_eV": -3.4, "upper_mark_eV": -0.4}, "In 5s": {"electrons_per_atom": 1.1, "centre_eV": -5.84, "lower_mark_eV": -8.3, "upper_mark_eV": -2.0}, "In 5p": {"electrons_per_atom": 2.3, "centre_eV": -2.71, "lower_mark_eV": -6.4, "upper_mark_eV": -0.5}}, "states_at_the_fermi_level_per_eV_per_atom": 0.72, "mean_states_per_eV_per_atom_in_ranges_from_the_fermi_level": {"−1.5 to 0 eV": 1.24, "−0.3 to 0 eV": 0.77, "0 to 0.3 eV": 0.59, "0 to 1.5 eV": 0.64}, "shares_at_the_fermi_level_percent": {"Ti 3d": 42, "Nb 4d": 33, "In 5p": 16, "In 5s": 1, "the rest": 8}, "states_at_the_fermi_level_per_eV_per_atom_of_its_element": {"Ti 3d": 0.9, "Nb 4d": 0.72, "In 5s": 0.026, "In 5p": 0.34}}, "ground_state": {"method": "r²SCAN", "program": "our DFT code", "energy_above_hull_meV_per_atom": 39, "magnetic_order": "none"}, "notes_on_the_results": {"notes": ["Within 1.5 eV of the Fermi level the density of states, per eV and atom and averaged over about 0.1 eV, is highest (1.66) at −0.60 eV. It stays above half of that from −1.48 to −0.28 eV. Within 1.5 eV of the Fermi level it is lowest (0.42) at +0.80 eV.", "The remaining notes are on the crystal's structure and ground state.", "The crystal lies 39 meV per atom above another structure of this formula, one built by analogy with a form of TiNbGa, in space group P6_3/mmc."]}, "run_times": {"this_property": ["Our DFT code, r²SCAN single point with density of states (6 atoms, 726 k-points, 4,400-point k-mesh for the density of states): 34 s on 16 vCPUs (AMD EPYC)."]}}